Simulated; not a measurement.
{"formula": "Ba3SrCa2W2O12", "space_group": "P1", "property": "relaxed structure and formation energy", "method": {"name": "r²SCAN", "program": "dft", "known_error": "On oxides and halides in our tests, it missed measured formation enthalpies by 0.07 eV per atom and volumes by 1% on average. Its competing phases and elements may have used one too. Put on one zero, their energies agreed within 0.13 meV per atom in nine of ten, but about one magnetic run in fifty ended in another state."}, "notes": ["The values with spin–orbit coupling rest on a further run, with no atom moved. All the others leave it out.", "The hull is built from a list of measured and predicted phases of these elements, in the same method. Most of those were relaxed by a learned potential and then loosely by DFT, which in a few left the potential's cell as it was.", "In our tests the cohesive energies of 22 transition metals missed by 0.4 eV per atom on average, and a compound carries its elements' errors in proportion.", "A label such as Ba1 counts that element's sites, in the structure's order.", "Our list of phases has no other structure of this formula, so none was compared.", "In a wide-gap oxide of Ti, V, Nb, Ta, Mo or W, the gap in r²SCAN is typically 0 to 15% below the measured edge of absorption, by our tests."], "caution": "Some of these results are doubtful; see the notes after them.", "structure": {"cell": {"a": 5.899, "b": 5.933, "c": 10.186, "alpha": 73.31, "beta": 73.38, "gamma": 60.28}, "sites": [["Ba", "1a", 0, 0, 0], ["Ba", "1a", 0.2483, 0.2528, 0.2497], ["Ba", "1a", 0.5037, 0.498, 0.4997], ["Sr", "1a", 0.7371, 0.7574, 0.7556], ["Ca", "1a", 0.3742, 0.3765, 0.8724], ["Ca", "1a", 0.8753, 0.8751, 0.3777], ["W", "1a", 0.1252, 0.1252, 0.6278], ["W", "1a", 0.6261, 0.6258, 0.123], ["O", "1a", -0.0036, 0.455, 0.501], ["O", "1a", 0.0731, 0.9653, 0.5067], ["O", "1a", 0.1542, 0.3104, 0.745], ["O", "1a", 0.2762, 0.7945, 0.7516], ["O", "1a", 0.2724, 0.7233, 0.2272], ["O", "1a", 0.4852, 0.0343, 0.5312], ["O", "1a", 0.5022, 0.956, -0.0042], ["O", "1a", 0.5616, 0.4726, 1.0036], ["O", "1a", 0.6925, 0.7811, 0.2413], ["O", "1a", 0.7498, 0.2914, 0.2473], ["O", "1a", 0.7749, 0.1886, 0.7291], ["O", "1a", 0.9816, 0.5292, 0.0221]], "relaxed_in": "r²SCAN", "before_relaxation": {"source": "a calculated one from the Materials Project", "space_group": "P1", "cell": {"a": 5.984, "b": 6.012, "c": 10.379, "alpha": 73.66, "beta": 73.25, "gamma": 60.16}, "sites": [["Ba", "1a", 0, 0, 0], ["Ba", "1a", 0.2496, 0.2497, 0.2506], ["Ba", "1a", 0.4997, 0.4993, 0.5014], ["Sr", "1a", 0.7501, 0.7496, 0.7508], ["Ca", "1a", 0.3751, 0.3748, 0.8752], ["Ca", "1a", 0.8746, 0.8746, 0.3762], ["W", "1a", 0.1242, 0.1243, 0.6269], ["W", "1a", 0.6255, 0.625, 0.1245], ["O", "1a", 0.0085, 0.4706, 0.5122], ["O", "1a", 0.0643, 0.9928, 0.4932], ["O", "1a", 0.1787, 0.2642, 0.7584], ["O", "1a", 0.2406, 0.779, 0.7413], ["O", "1a", 0.2637, 0.721, 0.2221], ["O", "1a", 0.4894, 0.024, 0.5328], ["O", "1a", 0.511, 0.9693, 0.009], ["O", "1a", 0.5667, 0.4957, 0.9895], ["O", "1a", 0.6857, 0.7576, 0.2577], ["O", "1a", 0.7394, 0.2798, 0.2402], ["O", "1a", 0.763, 0.2142, 0.7229], ["O", "1a", 0.9872, 0.5279, 0.0288]]}}, "values": {"formation_energy_eV_per_atom": -3.061, "energy_above_hull_meV_per_atom": 8, "cohesive_energy_eV_per_atom": 6.17, "band_gap_eV": 3.41, "density_g_per_cm3": 6.48, "volume_Å3_per_atom": 14.6, "magnetic_order": "none", "formation_energy_with_spin_orbit_eV_per_atom": -3.056, "band_gap_with_spin_orbit_eV": 3.39, "dimensions_of_bonding": 3, "is_polar": true, "nearest_neighbours_Å": {"W–O": 1.92, "Ca–O": 2.28, "Sr–O": 2.58, "Ba–O": 2.68}, "neighbours": {"Ba1, Ba2 and Ba3": "12 O at 2.68 to 3.28 Å [distorted BaO₁₂ cuboctahedron]", "Sr": "12 O at 2.58 to 3.38 Å [distorted SrO₁₂ cuboctahedron]", "Ca1 and Ca2": "6 O at 2.28 to 2.30 Å [CaO₆ octahedron, angles 84 to 94°]", "W1 and W2": "6 O at 1.92 to 1.93 Å [WO₆ octahedron, angles 86 to 93°]", "O1": "1 W at 1.93 Å, 1 Ca at 2.29 Å, 3 Ba (1 at 2.79, 1 at 2.83 and 1 at 3.12 Å) and 1 Sr at 3.16 Å", "O2 and O12": "1 W at 1.92 Å, 1 Ca at 2.28 to 2.30 Å, 3 Ba (2 at 2.68 to 2.91 and 1 at 3.16 to 3.28 Å) and 1 Sr at 3.08 to 3.10 Å", "O3 and O11": "1 W at 1.93 Å, 1 Ca at 2.30 Å, 1 Sr at 2.58 to 2.61 Å and 2 Ba at 2.85 to 3.08 Å", "O4": "1 W at 1.93 Å, 1 Ca at 2.29 Å, 2 Sr at 2.63 and 3.28 Å and 2 Ba at 2.83 and 3.12 Å", "O5, O9 and O10": "1 W at 1.92 to 1.93 Å, 1 Ca at 2.30 Å and 4 Ba at 2.73 to 3.22 Å", "O6 and O8": "1 W at 1.92 to 1.93 Å, 1 Ca at 2.29 to 2.30 Å, 3 Ba (1 at 2.71 to 2.73 and 2 at 3.04 to 3.24 Å) and 1 Sr at 2.74 to 2.84 Å", "O7": "1 W at 1.93 Å, 1 Ca at 2.29 Å, 1 Sr at 2.72 Å and 3 Ba (1 at 2.83, 1 at 3.09 and 1 at 3.13 Å)"}, "shortest_distances_of_other_pairs_Å": {"Sr–W": 3.53, "Sr–Ca": 3.57, "Ba–W": 3.58, "Ba–Ca": 3.58}, "lowest_mixture_of_other_formulas": [{"formula": "Ba2CaWO6", "space_group": "C2/m", "share_of_atoms": 0.75, "formation_energy_eV_per_atom": -3.073, "structure_is_from": "the Materials Project"}, {"formula": "Sr2CaWO6", "space_group": "P2_1/c", "share_of_atoms": 0.25, "formation_energy_eV_per_atom": -3.058, "structure_is_from": "the Materials Project"}], "energy_above_that_mixture_meV_per_atom": 8}, "notes_on_the_results": {"notes": ["DFT reaches this structure both by itself and after a learned potential has taken the relaxation's first steps. No distortion of lower symmetry was looked for, except any that an order of spins or orbitals brings, so the crystal may be unstable against one.", "Through their 12 O, Ba1 and Ba3 each share faces with 3 Ba, 3 Sr, 4 Ca and 4 W, and corners with 12 Ba. Through its 12 O, Ba2 shares faces with 6 Ba, 4 Ca and 4 W, and corners with 6 Ba and 6 Sr. Through its 12 O, Sr shares faces with 6 Ba, 4 Ca and 4 W, and corners with 6 Ba and 6 Sr. Through its 6 O, Ca1 shares faces with 5 Ba and 3 Sr, and corners with 6 W. Through its 6 O, Ca2 shares faces with 7 Ba and 1 Sr, and corners with 6 W. Through its 6 O, W1 shares faces with 5 Ba and 3 Sr, and corners with 6 Ca. Through its 6 O, W2 shares faces with 7 Ba and 1 Sr, and corners with 6 Ca.", "The formation energy is relative to bcc Ba, fcc Sr (ferromagnetic in r²SCAN, unlike the real metal; the moments lower that metal by about 8 meV per Sr atom), fcc Ca, bcc W and O₂ molecules.", "No moments survive from a start with parallel spins.", "Whether the band gap is direct is left open, since the calculated cell is nearly 2 copies of a smaller one, whose bands it folds together."]}, "run_times": {"relaxation_and_ground_state": ["The learned potential PET-MAD, first guess at the structure, which DFT may not use (20 atoms): 22 s on 4 vCPUs (AMD EPYC).", "r²SCAN single point, 3 runs (20 atoms): from 15 s (32 k-points, spin-polarised) to 29 s (160 k-points) on 16 vCPUs (AMD EPYC), summing to 60 s.", "r²SCAN single point (20 atoms, 24 k-points): 18 s on 4 vCPUs (AMD EPYC).", "r²SCAN relaxation, 2 runs (20 atoms): 14 s (24 k-points, 6 steps) and 27 s (32 k-points, 9 steps) on 16 vCPUs (AMD EPYC).", "r²SCAN single point with band energies, 3 runs (20 atoms, 32 k-points): from 16 s (bands at 45 k-points) to 36 s (bands at 144 k-points) on 16 vCPUs (AMD EPYC), summing to 74 s.", "r²SCAN+SOC single point with band energies (20 atoms, 24 k-points, bands at 9 k-points): 28 s on 16 vCPUs (AMD EPYC).", "Together these used 57 vCPU-minutes."]}}